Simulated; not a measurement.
{"formula": "ZrSnS3", "space_group": "Pnma", "property": "infrared spectrum", "method": {"name": "r²SCAN+rVV10, from the harmonic vibrations at Γ and the Born charges, with the response to a field in r²SCAN", "program": "dft", "known_error": "In our tests of r²SCAN on 200 measured infrared and Raman lines of 41 crystals, half of the frequencies were within 1.6% and nine in ten within 7%, soft ones worst, but no intensity was compared with a measurement."}, "notes": ["By symmetry, the optical modes are 10Ag + 5B1g + 10B2g + 5B3g, seen in Raman spectra alone; 9B1u + 4B2u + 9B3u, seen in infrared spectra alone; and 5Au, seen in neither.", "Only a few kinds of bond are examined in naming a mode's motion, so it may also stretch others.", "The lines are at their harmonic, transverse frequencies. Stability away from Γ wasn't calculated. Intensities are areas, averaged over directions and for a mole of the formula as it's written. A relative one has the largest as 100, and is null where symmetry forbids the line. Brackets give the direction of the field that is absorbed. Only the main shares of the kinetic energy are given.", "The values leave out spin–orbit coupling.", "The remaining notes are on the crystal's structure and ground state.", "The gap in r²SCAN+rVV10 is typically 20 to 30% too narrow, by our tests."], "structure": {"cell": {"a": 9.303, "b": 3.728, "c": 13.83}, "sites": [["Zr", "4c", 0.1622, 0.25, 0.0484], ["Sn", "4c", 0.0445, 0.25, 0.6715], ["S", "4c", 0.0113, 0.25, 0.8921], ["S", "4c", 0.1702, 0.25, 0.4928], ["S", "4c", 0.2719, 0.25, 0.2167]], "relaxed_in": "r²SCAN+rVV10", "starting_structure": "a measured one from the Crystallography Open Database"}, "values": {"infrared_active_lines": 22, "strongest_line_cm-1": 172, "its_intensity_km_per_mol": 1413, "total_intensity_km_per_mol": 3111, "highest_polar_longitudinal_frequency_cm-1": 339, "lines": [{"frequency_cm-1": 33, "symmetry": "Au", "relative_intensity": null, "raman_active": false, "kinetic_energy": "Sn 41%, Zr 31%, S 28%"}, {"frequency_cm-1": 35, "symmetry": "B1u (∥ c)", "relative_intensity": 0, "raman_active": false, "kinetic_energy": "Sn 42%, Zr 31%, S 27%"}, {"frequency_cm-1": 39, "symmetry": "B3u (∥ a)", "relative_intensity": 0, "raman_active": false, "kinetic_energy": "Sn 89%"}, {"frequency_cm-1": 43, "symmetry": "Ag", "relative_intensity": null, "raman_active": true, "kinetic_energy": "Sn 86%"}, {"frequency_cm-1": 51, "symmetry": "B2g", "relative_intensity": null, "raman_active": true, "kinetic_energy": "Sn 81%, S 17%"}, {"frequency_cm-1": 51, "symmetry": "B1g", "relative_intensity": null, "raman_active": true, "kinetic_energy": "Sn 76%, S 15%"}, {"frequency_cm-1": 55, "symmetry": "B3g", "relative_intensity": null, "raman_active": true, "kinetic_energy": "Sn 78%"}, {"frequency_cm-1": 58, "symmetry": "B1u (∥ c)", "relative_intensity": 4, "raman_active": false, "kinetic_energy": "Sn 48%, Zr 28%, S 23%"}, {"frequency_cm-1": 64, "symmetry": "Ag", "relative_intensity": null, "raman_active": true, "kinetic_energy": "Sn 59%, Zr 25%, S 16%"}, {"frequency_cm-1": 67, "symmetry": "B2g", "relative_intensity": null, "raman_active": true, "kinetic_energy": "Zr 63%, S 28%"}, {"frequency_cm-1": 71, "symmetry": "Au", "relative_intensity": null, "raman_active": false, "kinetic_energy": "Sn 46%, Zr 41%"}, {"frequency_cm-1": 73, "symmetry": "B2u (∥ b)", "relative_intensity": 0, "raman_active": false, "kinetic_energy": "Sn 47%, Zr 41%"}, {"frequency_cm-1": 75, "symmetry": "B3u (∥ a)", "relative_intensity": 1, "raman_active": false, "kinetic_energy": "Zr 58%, S 37%"}, {"frequency_cm-1": 77, "symmetry": "Ag", "relative_intensity": null, "raman_active": true, "kinetic_energy": "Zr 55%, S 24%, Sn 21%"}, {"frequency_cm-1": 83, "symmetry": "B1g", "relative_intensity": null, "raman_active": true, "kinetic_energy": "Zr 78%"}, {"frequency_cm-1": 84, "symmetry": "B3g", "relative_intensity": null, "raman_active": true, "kinetic_energy": "Zr 80%"}, {"frequency_cm-1": 86, "symmetry": "B2g", "relative_intensity": null, "raman_active": true, "kinetic_energy": "Sn 76%"}, {"frequency_cm-1": 118, "symmetry": "B3u (∥ a)", "relative_intensity": 1, "raman_active": false, "kinetic_energy": "Sn 43%, Zr 29%, S 28%"}, {"frequency_cm-1": 119, "symmetry": "B1u (∥ c)", "relative_intensity": 2, "raman_active": false, "kinetic_energy": "Sn 47%, S 30%, Zr 23%"}, {"frequency_cm-1": 160, "symmetry": "Ag", "relative_intensity": null, "raman_active": true, "kinetic_energy": "Zr 47%, S 43%"}, {"frequency_cm-1": 162, "symmetry": "B2g", "relative_intensity": null, "raman_active": true, "kinetic_energy": "Zr 57%, S 37%"}, {"frequency_cm-1": 172, "symmetry": "Au", "relative_intensity": null, "raman_active": false, "kinetic_energy": "S 71%, Zr 27%", "motion": "stretches Zr–S"}, {"frequency_cm-1": 172, "symmetry": "B2u (∥ b)", "relative_intensity": 100, "raman_active": false, "kinetic_energy": "S 67%, Zr 28%", "motion": "stretches Zr–S"}, {"frequency_cm-1": 187, "symmetry": "B3u (∥ a)", "relative_intensity": 3, "raman_active": false, "kinetic_energy": "S 88%", "motion": "stretches Sn–S"}, {"frequency_cm-1": 193, "symmetry": "B1u (∥ c)", "relative_intensity": 9, "raman_active": false, "kinetic_energy": "S 83%", "motion": "stretches Sn–S"}, {"frequency_cm-1": 195, "symmetry": "B3g", "relative_intensity": null, "raman_active": true, "kinetic_energy": "S 88%", "motion": "stretches Zr–S"}, {"frequency_cm-1": 195, "symmetry": "B1g", "relative_intensity": null, "raman_active": true, "kinetic_energy": "S 86%", "motion": "stretches Zr–S"}, {"frequency_cm-1": 202, "symmetry": "Ag", "relative_intensity": null, "raman_active": true, "kinetic_energy": "S 85%", "motion": "stretches Sn–S"}, {"frequency_cm-1": 212, "symmetry": "B2g", "relative_intensity": null, "raman_active": true, "kinetic_energy": "S 87%", "motion": "stretches Sn–S"}, {"frequency_cm-1": 224, "symmetry": "B2u (∥ b)", "relative_intensity": 4, "raman_active": false, "kinetic_energy": "S 90%", "motion": "stretches Sn–S"}, {"frequency_cm-1": 224, "symmetry": "B1g", "relative_intensity": null, "raman_active": true, "kinetic_energy": "S 91%", "motion": "stretches Sn–S"}, {"frequency_cm-1": 226, "symmetry": "Au", "relative_intensity": null, "raman_active": false, "kinetic_energy": "S 89%", "motion": "stretches Sn–S"}, {"frequency_cm-1": 227, "symmetry": "B3g", "relative_intensity": null, "raman_active": true, "kinetic_energy": "S 90%", "motion": "stretches Sn–S"}, {"frequency_cm-1": 240, "symmetry": "B1u (∥ c)", "relative_intensity": 11, "raman_active": false, "kinetic_energy": "S 76%, Zr 17%", "motion": "stretches Zr–S and Sn–S"}, {"frequency_cm-1": 241, "symmetry": "B2u (∥ b)", "relative_intensity": 5, "raman_active": false, "kinetic_energy": "S 99%", "motion": "stretches Zr–S"}, {"frequency_cm-1": 242, "symmetry": "Au", "relative_intensity": null, "raman_active": false, "kinetic_energy": "S 99%", "motion": "stretches Zr–S"}, {"frequency_cm-1": 244, "symmetry": "B3u (∥ a)", "relative_intensity": 46, "raman_active": false, "kinetic_energy": "S 73%, Zr 17%", "motion": "stretches Zr–S and Sn–S"}, {"frequency_cm-1": 250, "symmetry": "B1g", "relative_intensity": null, "raman_active": true, "kinetic_energy": "S 99%", "motion": "stretches Zr–S"}, {"frequency_cm-1": 250, "symmetry": "B3g", "relative_intensity": null, "raman_active": true, "kinetic_energy": "S 99%", "motion": "stretches Zr–S"}, {"frequency_cm-1": 256, "symmetry": "Ag", "relative_intensity": null, "raman_active": true, "kinetic_energy": "S 89%", "motion": "stretches Sn–S"}, {"frequency_cm-1": 261, "symmetry": "B2g", "relative_intensity": null, "raman_active": true, "kinetic_energy": "S 83%, Zr 17%", "motion": "stretches Zr–S"}, {"frequency_cm-1": 264, "symmetry": "B2g", "relative_intensity": null, "raman_active": true, "kinetic_energy": "S 84%", "motion": "stretches Sn–S"}, {"frequency_cm-1": 265, "symmetry": "Ag", "relative_intensity": null, "raman_active": true, "kinetic_energy": "S 81%", "motion": "stretches Zr–S"}, {"frequency_cm-1": 268, "symmetry": "B3u (∥ a)", "relative_intensity": 0, "raman_active": false, "kinetic_energy": "S 97%", "motion": "stretches Zr–S and Sn–S"}, {"frequency_cm-1": 285, "symmetry": "B1u (∥ c)", "relative_intensity": 0, "raman_active": false, "kinetic_energy": "S 98%", "motion": "stretches Zr–S and Sn–S"}, {"frequency_cm-1": 289, "symmetry": "B3u (∥ a)", "relative_intensity": 11, "raman_active": false, "kinetic_energy": "S 75%, Zr 19%", "motion": "stretches Zr–S"}, {"frequency_cm-1": 289, "symmetry": "Ag", "relative_intensity": null, "raman_active": true, "kinetic_energy": "S 80%, Zr 17%", "motion": "stretches Zr–S"}, {"frequency_cm-1": 295, "symmetry": "B1u (∥ c)", "relative_intensity": 2, "raman_active": false, "kinetic_energy": "S 75%, Zr 16%", "motion": "stretches Zr–S and Sn–S"}, {"frequency_cm-1": 304, "symmetry": "B2g", "relative_intensity": null, "raman_active": true, "kinetic_energy": "S 84%", "motion": "stretches Zr–S"}, {"frequency_cm-1": 306, "symmetry": "B1u (∥ c)", "relative_intensity": 18, "raman_active": false, "kinetic_energy": "S 58%, Zr 40%", "motion": "stretches Zr–S"}, {"frequency_cm-1": 311, "symmetry": "Ag", "relative_intensity": null, "raman_active": true, "kinetic_energy": "S 76%, Zr 21%", "motion": "stretches Zr–S"}, {"frequency_cm-1": 315, "symmetry": "B2g", "relative_intensity": null, "raman_active": true, "kinetic_energy": "S 92%", "motion": "stretches Zr–S and Sn–S"}, {"frequency_cm-1": 324, "symmetry": "B1u (∥ c)", "relative_intensity": 0, "raman_active": false, "kinetic_energy": "S 98%", "motion": "stretches Zr–S"}, {"frequency_cm-1": 325, "symmetry": "B3u (∥ a)", "relative_intensity": 0, "raman_active": false, "kinetic_energy": "S 94%", "motion": "stretches Zr–S"}, {"frequency_cm-1": 330, "symmetry": "Ag", "relative_intensity": null, "raman_active": true, "kinetic_energy": "S 93%", "motion": "stretches Zr–S"}, {"frequency_cm-1": 337, "symmetry": "B2g", "relative_intensity": null, "raman_active": true, "kinetic_energy": "S 75%, Zr 25%", "motion": "stretches Zr–S"}, {"frequency_cm-1": 337, "symmetry": "B3u (∥ a)", "relative_intensity": 0, "raman_active": false, "kinetic_energy": "S 68%, Zr 30%", "motion": "stretches Zr–S"}]}, "ground_state": {"method": "r²SCAN+rVV10", "program": "dft", "energy_above_hull_meV_per_atom": 0, "magnetic_order": "none"}, "notes_on_the_results": {"notes": ["The Born charges, as means over directions and each element's atoms, are 4.92 for Zr, 2.90 for Sn and −2.61 for S. A line's dipole needn't follow from the mean Born charges, since their principal values run from 2.48 to 6.79 for Zr, from 2.27 to 3.46 for Sn and from −3.86 to −1.43 for S."]}, "run_times": {"this_property": ["r²SCAN+rVV10 finite-difference Γ-point phonons with their ground state (20 atoms, 60 k-points): 3.5 min on 16 vCPUs (Intel Xeon).", "r²SCAN DFPT permittivity and Born charges with their ground state (20 atoms, 60 k-points, further k-points of its own for the field's response): 95 s on 16 vCPUs (AMD EPYC).", "Together these used 81 vCPU-minutes."]}}